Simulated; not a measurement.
{"fragment": "SiH3CH3", "formula": "SiCH6", "covered_by": "CO*, 12 in the cell, or 9.6 a nm²", "face": "tetragonal WSi₂(112)", "about": "Part of a network of reactions for the thermal atomic layer deposition of WSi2 on itself. The slab was cut from the crystal at rev-vdW-DF2's lattice (a = 3.226, c = 7.858 Å), and is 8.4 Å thick, with its lowest 57% of atoms held and Si outermost. In rev-vdW-DF2 it had the lowest surface energy of 19 endings of 9 low-index faces that aren't polar, each in its smallest cell, at chemical potentials midway between those of the film's equilibria with its two neighbouring solids. In rev-vdW-DF2's tests of this slab with Cl, CO and an adatom, a finer k-mesh than the energies' moved an energy of adsorption by up to 0.005 eV (0.3%), a wider cell (where the site was the same) by 0.04 eV (2.4%), and more held layers by 0.09 eV (5.5%), where the percentages are of those energies' mean size. Its outer atoms shift off their symmetric places, in patterns that lie within 0.02 eV a cell of one another. The film is taken to be this form of the crystal, though it may grow in another, or be amorphous.", "method": "Plane-wave PAW DFT in our DFT code. rev-vdW-DF2 made the structures and vibrations, from starts that learned potentials proposed, and r²SCAN+rVV10, optB88-vdW and RPBE are single points on those structures. optB88-vdW is close kin to rev-vdW-DF2, so their agreement shows little. RPBE has no dispersion, so it binds large fragments too weakly, to the slab and to each other. A star marks what is adsorbed. Energies are electronic, with no zero-point energy unless they say so. PET-MAD ran with D3 dispersion. The slab is W24Si60, with its lowest 48 atoms held, in a cell of 1.24 nm² by 30 Å, with a dipole correction. Its k-mesh is 2×2 shifted for structures and 3×3 for energies, which are extrapolated from a Gaussian smearing of 0.2 eV. Each energy had a search for lower electronic states. rev-vdW-DF2's also tested for a magnet, and the other methods have spin only where it found one. In a bond or a structure the slab's atoms are marked (s) and the layer's (l), and z is from the slab's highest atom under the layer alone. Atoms count as bonded within 1.22 times the sum of their covalent radii plus 0.1 Å, and hollows of different stacking aren't told apart. Wavenumbers are with the slab held still, so by the reduced mass the stretch of a bond to one of its atoms is too low, by up to about half where that atom is much the lighter. The layer is held still too, so the stretch of a heavy atom's bond to one of its light atoms can be several times too low. The layer's copies are spectators, and whatever the equation names is added to them. Every structure has that same count, which stay whole on the slab but are arranged anew, and its energy is taken against the layer alone, as its own search arranged it, which needn't be the lowest way. What is added can squeeze the spectators into the rest of a small cell, which can cost more than on a wide face at this coverage. Only a metal atom that is added, bare or in a complex, may bond to spectators, and not if one of its ligands is their like. Any other bond to one counts as another species, and so as another step. Whether such a layer would form, or last at a process's temperature, isn't tested here.", "the_layer_alone_in_rev-vdW-DF2": {"copies_by_their_bonds": {"C to 2 Si": 5, "C to 1 W": 3, "C to 1 Si and 1 W": 3, "C to 1 Si": 1}, "it_rebuilds_the_face": "It moves atoms of the slab by up to about 1.7 Å."}, "known_errors": ["Against 9 binding energies of H, O and small molecules on Ru, Rh and Ir, derived from measurements, the mean absolute error was 0.33 eV (29% of the mean size) in rev-vdW-DF2, 0.49 (43%) in r²SCAN+rVV10, 0.33 (29%) in optB88-vdW and 0.29 (25%) in RPBE. In rev-vdW-DF2, all of them were too strong. RPBE's error is mostly that of NH₃ and two alkanes, which it binds too weakly or not at all. In rev-vdW-DF2, 7 differences between them of over 0.2 eV (0.61 on average) were 25% off, and 100% had the right sign. So rev-vdW-DF2 missed our pass mark (0.2 eV and 25%, with differences under 50% off and 85% right in sign). Trends between faces are barely tested. No measured case had a halogen, a precursor or a large ligand, or was on Mo or a compound.", "That check is of clean faces. Among spectators only two values were checked, water's binding among O on Ru and CO's barrier to burning among O on Rh (with 0.44 of a layer, against the measured 0.5), and the mean absolute error was 0.18 eV (20% of the mean size) in rev-vdW-DF2, 0.33 (37%) in r²SCAN+rVV10, 0.18 (21%) in optB88-vdW and 0.27 (30%) in RPBE. These are too few for a pass.", "A lower arrangement may exist. A fragment that is no step's reactant has seldom had such a start.", "Of 161 random states and tops on covered faces, a search twice as long from another seed found one lower by over 0.1 eV for 29 (18%), by 1.12 eV at most, and only a higher one for 25. It found one for 1 of the 2 that had none.", "In 14 random cases with no spin in the narrower cells, VASP's r²SCAN+rVV10 gave the saddles' heights over their two ends within 0.008 eV of this program's on average (1.0% of their mean size), and 0.04 eV at worst."], "search": "The learned potential PET-MAD relaxed 112 starts, and then 64 changes to the lowest. The starts brought the free molecule down onto the layer or into a hole in it, or took its poses from the clean face, so a lower form may lie behind a barrier. Some were set aside, as one of the slab's atoms left its site (26 starts); two spectators came within bonding distance (14 starts). Another learned potential relaxed the lowest again. DFT relaxed 7 of the proposed structures.", "reaction": "SiH3CH3(g) → SiH3CH3*", "its_energy_eV": {"covered": {"rev-vdW-DF2": -0.38, "r²SCAN+rVV10": -0.4, "optB88-vdW": -0.48, "RPBE": 0.55, "range": "1.03 eV, 228% of their mean size (0.10 eV without RPBE)", "signs": "differ, but only by RPBE's"}, "clean": {"rev-vdW-DF2": -0.31, "r²SCAN+rVV10": -0.32, "optB88-vdW": -0.38, "RPBE": 0.15}}, "rise_from_the_clean_face_eV": {"rev-vdW-DF2": -0.07, "r²SCAN+rVV10": -0.09, "optB88-vdW": -0.11, "RPBE": 0.4, "range": "0.51 eV, 304% of their mean size (0.04 eV without RPBE)", "signs": "differ, but only by RPBE's"}, "in_rev-vdW-DF2": {"bonded": "no bond to the slab", "bonded_on_the_clean_face": "no bond to the slab", "bonds_to_the_slab_Å": "none, and the nearest contact is 2.29 Å", "own_bonds_Å": {"C1–H2": 1.1, "C1–H3": 1.1, "C1–H4": 1.1, "C1–Si5": 1.87, "Si5–H6": 1.49, "Si5–H7": 1.49, "Si5–H8": 1.54}, "bader_charge_e": 0.09, "bader_charges_e": {"C1": -0.75, "H2": 0.04, "H3": 0.03, "H4": 0.05, "Si5": 2.65, "H6": -0.64, "H7": -0.63, "H8": -0.65}, "work_function_eV": {"the_layer_alone": 6.07, "with_it": 5.67}, "wavenumbers_cm-1": "57 73 87 96 141 182 311 529 556 696 842 862 904 913 926 1247 1410 1415 1840 2180 2199 2956 3022 3055", "to_the_nearest_spectators_Å": ["H2–O(l) 2.54", "H4–O(l) 2.66", "Si5–O(l) 3.30"], "structure_Å": "C1 0.00 0.00 3.41; H2 0.72 -0.77 3.12; H3 0.04 0.08 4.51; H4 0.31 0.96 2.99; Si5 -1.75 -0.44 2.92; H6 -2.72 0.62 3.28; H7 -2.15 -1.75 3.50; H8 -1.88 -0.62 1.40; O(l) 2.48 -2.01 1.76; O(l) 2.54 1.16 1.55; O(l) -4.49 -2.19 2.41"}, "doubts": ["Some of these results are doubtful; see the notes after them."], "notes_on_the_results": {"doubts": ["SiH3CH3*, with the layer, moves an atom of the slab by about 1.63 Å, so it doesn't simply lie on the face as that was cut.", "The layer itself may not last. In rev-vdW-DF2 a structure of it in which one of the slab's atoms left its site lay 1.03 eV lower, and was set aside."]}, "run_times": ["a search for a fragment's layers with the learned potential PET-MAD (140 atoms): 8,206 s on 16 vCPUs (AMD EPYC).", "anneals by molecular dynamics, and relaxations with a learned potential, and not DFT (108 atoms): 87 s on one shared H100.", "relaxations with a learned potential, and not DFT, 2 runs (108 to 116 atoms): 2 s each on one shared H100.", "rev-vdW-DF2 relaxation of a slab in our DFT code, 12 runs (108 to 116 atoms): 154 to 653 s each on 16 vCPUs (AMD EPYC, Intel Xeon).", "rev-vdW-DF2 single point on a slab in our DFT code, with a search for lower electronic states, 6 runs (108 to 116 atoms): 22 to 936 s each on 16 vCPUs (AMD EPYC, Intel Xeon).", "a search for a fragment's poses with the learned potential PET-MAD (92 atoms): 195 s on 16 vCPUs (AMD EPYC).", "a search for a fragment's poses among spectators with the learned potential PET-MAD (116 atoms): 898 s on 16 vCPUs (Intel Xeon).", "r²SCAN+rVV10 single point on a slab in our DFT code, with a search for lower electronic states, 3 runs (108 to 116 atoms): 169 to 336 s each on 16 vCPUs (AMD EPYC, Intel Xeon).", "optB88-vdW single point on a slab in our DFT code, with a search for lower electronic states, 3 runs (108 to 116 atoms): 54 to 235 s each on 16 vCPUs (AMD EPYC, Intel Xeon).", "RPBE single point on a slab in our DFT code, with a search for lower electronic states, 3 runs (108 to 116 atoms): 66 to 85 s each on 16 vCPUs (Intel Xeon).", "rev-vdW-DF2 force constants of an adsorbate by finite differences in our DFT code, 2 runs (116 atoms): 383 to 409 s each on 16 vCPUs (AMD EPYC)."]}